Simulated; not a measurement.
{"formula": "MgCr2O4", "space_group": "Cmcm", "property": "magnetic order and moments", "units": {"net spin moment": "μB per formula unit", "spin moment of Cr": "μB"}, "notes": ["An atom's calculated moment is the spin within a sphere whose radius is about 0.4 of its shortest bond. That isn't what is measured: in an ionic crystal it leaves out part of the ion's spin, a tenth in one test. So no difference from a measured moment is worked out.", "A ground state's magnetic order is among collinear orders.", "A ground state's net spin moment is of the spins alone.", "A ground state's spin moment of Cr is of the spin within an atomic sphere.", "A hybrid's magnetic order is among a few collinear orders from r²SCAN's search.", "The starting structure is a calculated one from the Materials Project, with 14 atoms in the primitive cell.", "The ground states with a U are in r²SCAN+U (U = 1 eV on Cr) and PBE+U (U = 2.8 eV on Cr).", "Each ground state has the lowest of a few collinear magnetic orders, which needn't be the real crystal's.", "A method without structure_from relaxed the crystal itself. Its time sums all of its runs on this crystal, with any search of magnetic orders. A method with structure_from starts from that ground state, whose runs its time leaves out, and so does one with relaxed_again_from, which then relaxes the crystal by its own method. Runs on elements and free atoms, which many crystals share, are mostly left out too. Machines differ, so like runs' times can differ severalfold. K-points are counted before symmetry."], "calculated": {"the local density approximation": [{"method": "LDA", "program": "our DFT code", "qualified_as": {"net spin moment": "in its own antiferromagnetic order"}, "values": {"magnetic order": "antiferromagnetic", "net spin moment": 0.0, "spin moment of Cr": 2.1}, "vCPU_hours": 1.1, "longest_run": "Our DFT code, LDA single point with band energies (28 atoms, 160 k-points, bands at 22 k-points, spin-polarised): 25 s on 16 vCPUs (Intel Xeon)"}], "GGAs": [{"method": "AM05", "program": "VASP 6.6.1", "qualified_as": {"net spin moment": "in its own antiferromagnetic order"}, "values": {"magnetic order": "antiferromagnetic", "net spin moment": 0.0, "spin moment of Cr": 2.2}}, {"method": "BLYP", "program": "our DFT code", "qualified_as": {"net spin moment": "in its own antiferromagnetic order"}, "values": {"magnetic order": "antiferromagnetic", "net spin moment": 0.0, "spin moment of Cr": 2.3}, "vCPU_hours": 0.99, "longest_run": "Our DFT code, BLYP single point with band energies (28 atoms, 160 k-points, bands at 42 k-points, spin-polarised): 41 s on 16 vCPUs (Intel Xeon)"}, {"method": "PBE", "program": "our DFT code", "qualified_as": {"net spin moment": "in its own antiferromagnetic order"}, "values": {"magnetic order": "antiferromagnetic", "net spin moment": 0.0, "spin moment of Cr": 2.27}, "vCPU_hours": 0.79, "longest_run": "Our DFT code, PBE single point (28 atoms, 160 k-points, spin-polarised): 34 s on 16 vCPUs (Intel Xeon)"}, {"method": "PBEsol", "program": "our DFT code", "qualified_as": {"net spin moment": "in its own antiferromagnetic order"}, "values": {"magnetic order": "antiferromagnetic", "net spin moment": 0.0, "spin moment of Cr": 2.2}, "vCPU_hours": 0.96, "longest_run": "Our DFT code, PBEsol single point (28 atoms, 168 k-points, spin-polarised): 36 s on 16 vCPUs (AMD EPYC)"}, {"method": "revPBE", "program": "our DFT code", "qualified_as": {"net spin moment": "in its own antiferromagnetic order"}, "values": {"magnetic order": "antiferromagnetic", "net spin moment": 0.0, "spin moment of Cr": 2.31}, "vCPU_hours": 0.96, "longest_run": "Our DFT code, revPBE single point (28 atoms, 160 k-points, spin-polarised): 32 s on 16 vCPUs (Intel Xeon)"}, {"method": "RPBE", "program": "our DFT code", "qualified_as": {"net spin moment": "in its own antiferromagnetic order"}, "values": {"magnetic order": "antiferromagnetic", "net spin moment": 0.0, "spin moment of Cr": 2.32}, "vCPU_hours": 0.84, "longest_run": "Our DFT code, RPBE single point (14 atoms, 320 k-points, spin-polarised): 30 s on 4 vCPUs (Intel Xeon)"}], "GGAs with dispersion forces": [{"method": "BEEF-vdW", "program": "VASP 6.6.1", "qualified_as": {"net spin moment": "in its own antiferromagnetic order"}, "values": {"magnetic order": "antiferromagnetic", "net spin moment": 0.0, "spin moment of Cr": 2.34}}, {"method": "optB86b-vdW", "program": "VASP 6.6.1", "qualified_as": {"net spin moment": "in its own antiferromagnetic order"}, "values": {"magnetic order": "antiferromagnetic", "net spin moment": 0.0, "spin moment of Cr": 2.25}}, {"method": "optB88-vdW", "program": "VASP 6.6.1", "qualified_as": {"net spin moment": "in its own antiferromagnetic order"}, "values": {"magnetic order": "antiferromagnetic", "net spin moment": 0.0, "spin moment of Cr": 2.26}}, {"method": "PBE+D3", "program": "our DFT code", "qualified_as": {"net spin moment": "in its own antiferromagnetic order"}, "values": {"magnetic order": "antiferromagnetic", "net spin moment": 0.0, "spin moment of Cr": 2.24}, "vCPU_hours": 0.74, "longest_run": "Our DFT code, PBE+D3 single point with band energies (28 atoms, 160 k-points, bands at 20 k-points, spin-polarised): 30 s on 16 vCPUs (Intel Xeon)"}, {"method": "rev-vdW-DF2", "program": "VASP 6.6.1", "qualified_as": {"net spin moment": "in its own antiferromagnetic order"}, "values": {"magnetic order": "antiferromagnetic", "net spin moment": 0.0, "spin moment of Cr": 2.25}}, {"method": "revPBE+D3", "program": "our DFT code", "qualified_as": {"net spin moment": "in its own antiferromagnetic order"}, "values": {"magnetic order": "antiferromagnetic", "net spin moment": 0.0, "spin moment of Cr": 2.26}, "vCPU_hours": 0.77, "longest_run": "Our DFT code, revPBE+D3 single point with band energies (28 atoms, 160 k-points, bands at 54 k-points, spin-polarised): 27 s on 16 vCPUs (Intel Xeon)"}, {"method": "rVV10", "program": "VASP 6.6.1", "qualified_as": {"net spin moment": "in its own antiferromagnetic order"}, "values": {"magnetic order": "antiferromagnetic", "net spin moment": 0.0, "spin moment of Cr": 2.25}}, {"method": "vdW-DF-cx", "program": "VASP 6.6.1", "qualified_as": {"net spin moment": "in its own antiferromagnetic order"}, "values": {"magnetic order": "antiferromagnetic", "net spin moment": 0.0, "spin moment of Cr": 2.23}}, {"method": "vdW-DF2", "program": "VASP 6.6.1", "qualified_as": {"net spin moment": "in its own antiferromagnetic order"}, "values": {"magnetic order": "antiferromagnetic", "net spin moment": 0.0, "spin moment of Cr": 2.32}}, {"method": "vdW-DF3-opt2", "program": "VASP 6.6.1", "qualified_as": {"net spin moment": "in its own antiferromagnetic order"}, "values": {"magnetic order": "antiferromagnetic", "net spin moment": 0.0, "spin moment of Cr": 2.23}}], "meta-GGAs": [{"method": "LAK", "program": "VASP 6.6.1", "qualified_as": {"net spin moment": "in its own antiferromagnetic order"}, "values": {"magnetic order": "antiferromagnetic", "net spin moment": 0.0, "spin moment of Cr": 2.4}}, {"method": "MS2", "program": "VASP 6.6.1", "qualified_as": {"net spin moment": "in its own antiferromagnetic order"}, "values": {"magnetic order": "antiferromagnetic", "net spin moment": 0.0, "spin moment of Cr": 2.29}}, {"method": "revTPSS", "program": "VASP 6.6.1", "qualified_as": {"net spin moment": "in its own antiferromagnetic order"}, "values": {"magnetic order": "antiferromagnetic", "net spin moment": 0.0, "spin moment of Cr": 2.26}}, {"method": "r²SCAN", "program": "our DFT code", "qualified_as": {"net spin moment": "in its own antiferromagnetic order"}, "values": {"magnetic order": "antiferromagnetic", "net spin moment": 0.0, "spin moment of Cr": 2.34}, "vCPU_hours": 1.0, "H100_GPU_hours": 0.00094, "longest_run": "Our DFT code, r²SCAN single point (28 atoms, 160 k-points, spin-polarised): 98 s on 4 vCPUs (Intel Xeon Platinum 8488C)"}, {"method": "r²SCAN", "program": "VASP 6.6.1", "qualified_as": {"net spin moment": "in its own antiferromagnetic order"}, "values": {"magnetic order": "antiferromagnetic", "net spin moment": 0.0, "spin moment of Cr": 2.34}}, {"method": "r²SCAN+D3", "program": "our DFT code", "qualified_as": {"net spin moment": "in its own antiferromagnetic order"}, "values": {"magnetic order": "antiferromagnetic", "net spin moment": 0.0, "spin moment of Cr": 2.33}, "vCPU_hours": 0.83, "longest_run": "Our DFT code, r²SCAN+D3 single point with band energies (28 atoms, 160 k-points, bands at 109 k-points, spin-polarised): 26 s on 16 vCPUs (AMD EPYC)"}, {"method": "r²SCAN+D4", "program": "our DFT code", "qualified_as": {"net spin moment": "in its own antiferromagnetic order"}, "values": {"magnetic order": "antiferromagnetic", "net spin moment": 0.0, "spin moment of Cr": 2.33}, "vCPU_hours": 0.83, "longest_run": "Our DFT code, r²SCAN+D4 single point with band energies (28 atoms, 160 k-points, bands at 109 k-points, spin-polarised): 21 s on 16 vCPUs (AMD EPYC)"}, {"method": "r²SCAN+rVV10", "program": "our DFT code", "qualified_as": {"net spin moment": "in its own antiferromagnetic order"}, "values": {"magnetic order": "antiferromagnetic", "net spin moment": 0.0, "spin moment of Cr": 2.33}, "vCPU_hours": 0.99, "longest_run": "Our DFT code, r²SCAN+rVV10 single point with band energies (28 atoms, 160 k-points, bands at 32 k-points, spin-polarised): 23 s on 16 vCPUs (Intel Xeon)"}, {"method": "SCAN", "program": "VASP 6.6.1", "qualified_as": {"net spin moment": "in its own antiferromagnetic order"}, "caution": "Some of these results are doubtful; see the notes after them.", "values": {"magnetic order": "antiferromagnetic", "net spin moment": 0.0, "spin moment of Cr": 2.31}, "notes_on_the_results": {"notes": ["The order that is lowest in the list has no final run to set against this one, so the pattern of the opposed spins is in doubt."]}}], "functionals with a Hubbard U": [{"method": "PBE+U", "program": "our DFT code", "qualified_as": {"net spin moment": "in its own antiferromagnetic order"}, "values": {"magnetic order": "antiferromagnetic", "net spin moment": 0.0, "spin moment of Cr": 2.41}, "vCPU_hours": 0.56, "longest_run": "Our DFT code, PBE+U single point (14 atoms, 324 k-points, spin-polarised): 30 s on 4 vCPUs (Intel Xeon)"}, {"method": "r²SCAN+U", "program": "our DFT code", "qualified_as": {"net spin moment": "in its own antiferromagnetic order"}, "values": {"magnetic order": "antiferromagnetic", "net spin moment": 0.0, "spin moment of Cr": 2.38}, "vCPU_hours": 0.99, "longest_run": "Our DFT code, r²SCAN+U single point (14 atoms, 48 k-points, spin-polarised, light settings): 38 s on 4 vCPUs (AMD EPYC 7571)"}], "hybrid functionals": [{"method": "B3LYP", "program": "our DFT code", "qualified_as": {"net spin moment": "in its own antiferromagnetic order"}, "values": {"magnetic order": "antiferromagnetic", "net spin moment": 0.0, "spin moment of Cr": 2.4}, "vCPU_hours": 3.4, "H100_GPU_hours": 0.00094, "longest_run": "Our DFT code, B3LYP relaxation (28 atoms, 20 k-points, spin-polarised, 5 steps): 2.4 min on 16 vCPUs (Intel Xeon)"}, {"method": "HSE06", "program": "our DFT code", "qualified_as": {"net spin moment": "in its own antiferromagnetic order"}, "values": {"magnetic order": "antiferromagnetic", "net spin moment": 0.0, "spin moment of Cr": 2.4}, "vCPU_hours": 4.1, "H100_GPU_hours": 0.00094, "longest_run": "Our DFT code, HSE06 single point (28 atoms, 20 k-points, spin-polarised): 6.1 min on 16 vCPUs (AMD EPYC)"}, {"method": "HSE06+D3", "program": "our DFT code", "qualified_as": {"net spin moment": "in its own antiferromagnetic order"}, "values": {"magnetic order": "antiferromagnetic", "net spin moment": 0.0, "spin moment of Cr": 2.38}, "vCPU_hours": 2.9, "longest_run": "Our DFT code, HSE06+D3 single point (28 atoms, 20 k-points, spin-polarised): 2.3 min on 16 vCPUs (AMD EPYC)"}, {"method": "HSEsol", "program": "our DFT code", "qualified_as": {"net spin moment": "in its own antiferromagnetic order"}, "values": {"magnetic order": "antiferromagnetic", "net spin moment": 0.0, "spin moment of Cr": 2.37}, "vCPU_hours": 9.5, "H100_GPU_hours": 0.00094, "longest_run": "Our DFT code, HSEsol relaxation (28 atoms, 20 k-points, spin-polarised, 5 steps): 9.4 min on 16 vCPUs (AMD EPYC)"}, {"method": "PBE0", "program": "our DFT code", "qualified_as": {"net spin moment": "in its own antiferromagnetic order"}, "values": {"magnetic order": "antiferromagnetic", "net spin moment": 0.0, "spin moment of Cr": 2.4}, "vCPU_hours": 3.7, "H100_GPU_hours": 0.00094, "longest_run": "Our DFT code, PBE0 single point (28 atoms, 20 k-points, spin-polarised): 4.0 min on 16 vCPUs (Intel Xeon)"}, {"method": "r²SCAN0", "program": "our DFT code", "qualified_as": {"net spin moment": "in its own antiferromagnetic order"}, "values": {"magnetic order": "antiferromagnetic", "net spin moment": 0.0, "spin moment of Cr": 2.42}, "vCPU_hours": 4.5, "H100_GPU_hours": 0.00094, "longest_run": "Our DFT code, r²SCAN0 single point (28 atoms, 20 k-points, spin-polarised): 4.3 min on 16 vCPUs (AMD EPYC)"}, {"method": "r²SCANh", "program": "our DFT code", "qualified_as": {"net spin moment": "in its own antiferromagnetic order"}, "values": {"magnetic order": "antiferromagnetic", "net spin moment": 0.0, "spin moment of Cr": 2.38}, "vCPU_hours": 3.5, "H100_GPU_hours": 0.00094, "longest_run": "Our DFT code, r²SCANh single point (28 atoms, 20 k-points, spin-polarised): 3.7 min on 16 vCPUs (Intel Xeon)"}]}, "without_a_value": [{"methods": ["OFR2 in VASP"], "why": "Our set-up doesn't run it."}]}